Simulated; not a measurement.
{"film": "amorphous InGaZnO₄ of low density (5.24 g/cm³)", "defect": "one added F", "series": "Added F atoms in amorphous InGaZnO₄ of low density (5.24 g/cm³), from site to site", "method": "Plane-wave PAW DFT in our DFT code, at the one k-point (¼, ¼, ¼) and at the film's own fixed lattice. r²SCAN found the structures, with the middle of a smooth cutoff at 330 eV in the searches and then at 540 eV. HSE06, DD-PBE0 and HISS are single points at those structures, at 510 eV. DD-PBE0 has 1/ε∞ = 0.307 of exact exchange, by the film's calculated ε∞, and HISS is a double range-separated hybrid. An even number of electrons was relaxed without spin, and then tested for a lower magnetic state in r²SCAN, but not in the hybrids. \"HSE06, relaxed\" is no single point, but has each structure converged again in HSE06. At each charge DFT relaxed starting structures about the site. Where a first round of those gave a form of the wanted sort, with an even number of electrons, a learned potential proposed more. The lowest form of that sort was taken, which needn't be the lowest in the cell. Where hops were searched, it then settled, step by step, into any lower minimum that it reaches with its charge kept, either over less than 0.2 eV or, if that minimum is no hop away, by a way no higher than its lowest hop. The film wasn't annealed about it. Only the ion F⁻ was searched, between the film's atoms or in the place of an O that it pushes out. The first starts lay within about 3.5 Å of the chosen O, and were followed wherever they relaxed to. A formation energy has the Fermi level at the same method's conduction edge, counts F from ½F₂ at rest, and has Kumagai and Oba's correction for a charge's images. The edges are from a 2×2×2 mesh through Γ. Electrons that spread over more than a quarter of the atoms are the band's, and give no value. Atoms' charges and spins, lengths and harmonic wavenumbers are r²SCAN's, the last with all but the defect's own atoms held. A free energy adds the ideal gases, those atoms' modes and an O₂'s spin states, less the chosen O's three modes for each O of the film that those atoms include or replace, and no other change in the film's vibrations or edges. To see whether the glass itself had relaxed, each of r²SCAN's forms was undone and relaxed, which can miss a gain. A form one hop away wasn't, and may include one. It's the end of a hop that was recorded, and others may end lower. In, Ga and Zn count as bonded to O, F or N within 2.65, 2.35 and 2.5 Å, and to Cl within 0.35 more. Two anions are bonded within 2.1 Å, or 2.3 with Cl. A metal's count of O leaves out an added O₂. Its bond to O is broken or made if it passes that length by 0.15 Å on both sides. Coordinates are in Å from the middle of the defect's anions, or from the O that has most of a lone hole, as are a form's distances to the chosen site and to other forms. The film's change leaves out any atom that is added or taken out, with its bonds.", "film's_making": "The film is modelled by 8 cubic, periodic and stoichiometric cells of 168 atoms, with no surface and no hydrogen of their own. A learned potential cooled each from a melt, at 10 K/ps from 1,900 to 700 K, in a swollen box that it then released, which left it less dense, with wider voids. r²SCAN relaxed the cells to zero pressure, though a cube keeps a shear stress of about 1 GPa, and aged them: it put a vacancy (neutral, and +2) or a proton at each O, or a hydride beside each metal atom, relaxed, undid that and relaxed again, and kept any form that was over 0.04 eV lower with no O–O or metal–metal bond. A wider search can still find lower ones. A sputtered or ALD film isn't made so, and its structure may differ.", "known_errors": "At 30 sites of ten such defects in three compositions, r²SCAN's search was repeated with up to twice the starts and other random shakes. Of their 55 forms, 51 kept their energy within 0.05 eV. The other four differed by 0.3 to 0.5 eV (20 to 35% of r²SCAN's mean gap), two each way, so a search can miss a lower form. In cells four times as large, relaxed again in r²SCAN at the lower cutoff and with no new search, 55 formation energies moved by 0.13 eV, and 39 levels by 0.12 (root mean squares; both about 9% of that gap). Those of charged added O, of two holes and of two trapped electrons moved by up to 0.5. At the same structures, 16 r²SCAN levels differed in VASP by 0.04 eV, and 47 formation energies by 0.08 (root mean squares; 3 and 6% of that gap).", "lab_check": "No energy or level of this defect in an amorphous film was compared with a measurement, so those and their trends with composition are unchecked. In crystals, the enthalpies of making ZnF₂ and GaF₃ from their metals' oxides and F₂, with O₂ given off, were compared with measured ones, at 298 K and with r²SCAN's harmonic modes. HSE06's were 2.5% off (0.05 eV for each F; a root mean square), within our bar of 0.2 eV, r²SCAN's and DD-PBE0's 3%, and HISS's 6%. HSE06's gap of amorphous InGaZnO₄ is 21% under measured ones, and DD-PBE0's and HISS's are 8 to 9% over.", "cell": {"atoms": "In24 Ga24 Zn24 O96", "side_Å": 13.19, "film's_density_g/cm³": 5.24}, "site": "cell 5, site 151, an O that was chosen at random, apart from its cell's others", "cell's_gap_eV": {"r²SCAN": 1.35, "HSE06": 2.49, "DD-PBE0": 3.74, "HISS": 3.38, "HSE06, relaxed": 2.54}, "calculated_static_permittivity_in_the_correction": 10.0, "charges": [{"charge": "−1", "starting_structures": "45", "it_is": "a fluoride ion", "its_anions": [{"atom": "F", "its_metals_(and_how_many_O_each_has)": "Ga at 2.11 Å (4 O), In at 2.17 Å (5 O), In at 2.25 Å (5 O)", "Bader_charge_e": -0.8}], "from_the_chosen_site_Å": 5.45, "film's_change": {"furthest_move": "O by 0.67 Å", "move_over_0.5_Å": "2 O", "bonds_broken": "1 In–O and 1 Ga–O", "bonds_made": "1 In–O"}, "atoms_within_3.5_Å_xyz": "F 0.00 0.00 0.00; Ga 2.00 -0.56 -0.33; In -1.71 -0.62 1.18; In -0.76 0.16 -2.11; O 1.20 -0.68 -2.05; O -0.62 0.71 2.47; O -2.53 0.39 -0.70; O 2.42 0.88 0.76; Zn 1.24 1.11 2.25; O -0.81 -2.50 1.11; O 2.15 -1.79 1.07; O -0.90 2.34 -1.98; O -1.53 -2.03 -2.39", "its_own_atoms'_wavenumbers_cm⁻¹": [419, 300, 187], "formation_energy_eV": {"r²SCAN": -2.95, "HSE06": -2.84, "DD-PBE0": -3.39, "HISS": -3.36, "HSE06, relaxed": -2.87}, "of_which_the_images'_correction_in_r²SCAN_eV": 0.08, "to_add_for_a_free_energy_eV": {"against": "1 bar of F₂", "100 °C": 0.33}}], "note_on_the_runs": "A run of rough relaxations has up to four, with the time of all and the steps of the longest.", "run_times": ["rough r²SCAN relaxations of a search, in our DFT code, 13 runs (168 to 169 atoms): 170 to 1,160 s each on 4 vCPUs (AMD EPYC, Intel Xeon).", "relaxations with a learned potential, and not DFT (169 atoms): 8 s on one shared H100.", "r²SCAN relaxation and single point, in our DFT code, 2 runs (168 to 169 atoms): 183 to 262 s each on 8 vCPUs (AMD EPYC).", "single points in HSE06, DD-PBE0, HISS, with the search for lower states, in our DFT code (169 atoms): 54 s on one H100.", "HSE06 relaxation and single point, in our DFT code (169 atoms): 28 s on one H100.", "r²SCAN force constants by finite differences, in our DFT code, 2 runs (168 to 169 atoms): 340 to 432 s each on 8 vCPUs (AMD EPYC, Intel Xeon).", "the molecule F₂ in each method, with its modes, in our DFT code (2 atoms): 117 s on 8 vCPUs (AMD EPYC).", "rough r²SCAN relaxations of a search, in our DFT code (168 atoms): 62 s on 8 vCPUs (AMD EPYC).", "single points in HSE06, DD-PBE0, HISS, with the search for lower states, in our DFT code (168 atoms): 46 s on one H200.", "HSE06 relaxation and single point, in our DFT code (168 atoms): 27 s on one H200.", "single points in r²SCAN, HSE06, DD-PBE0, HISS, with the search for lower states, in our DFT code (168 atoms): 127 s on one H200.", "single points in HSE06, with the search for lower states, in our DFT code (168 atoms): 38 s on one H200."]}